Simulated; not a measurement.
{"formula": "CaNi2O4", "space_group": "P2/c", "property": "magnetic ordering temperature, exchange couplings and magnons", "method": {"name": "r²SCAN+U (U = 2.4 eV on Ni) fit to collinear orders' energies, with a classical Monte Carlo", "program": "The DFT code and UppASD 6.0.2", "known_error": "On oxides and fluorides with a U it was mostly too low, and came within a quarter of the measured ordering temperature for 7 of 9 in our first test but only 1 of 11 in a second, where it gave 0.1 to 2 times the measured one, and it was far too high for a ferromagnetic iodide."}, "notes": ["These values belong to the calculated collinear order, which may well not be the real one, and another order would have others.", "The couplings are from the energies of collinear orders, with the relaxed crystal held. 82 runs were made, in cells of up to 56 atoms. The k-meshes have 32 to 60 points.", "The model leaves out anisotropy, which can hold a collinear order against a small gain.", "The Curie–Weiss temperature is much rougher than an ordering temperature, and can have the wrong sign where couplings compete.", "A coupling's neighbours are the number of such pairs that an atom of its first site has, on average.", "With the same couplings, quantum spins S would have mean-field and Curie–Weiss temperatures (S + 1)/S times as large as these classical ones.", "With a U the couplings and magnons may still be too strong. Classical spins order too low, which can hide that in the temperature.", "An element's sites are numbered as they come in the structure.", "The remaining notes are on the crystal's structure and ground state.", "In our tests on oxides, the gap in r²SCAN with a U missed measured ones by 0.5 eV on average, and was about as often too wide as too narrow.", "r²SCAN+U can choose the wrong magnetic order, or give one to a crystal that really has none.", "With a U, an order of the d orbitals can distort a crystal far more than it really does."], "caution": "Some of these results are doubtful; see the notes after them.", "structure": {"cell": {"a": 5.841, "b": 4.939, "c": 11.923, "beta": 114.74}, "sites": [["Ca", "2e", 0, 0.1367, 0.25], ["Ca", "2f", 0.5, 0.5277, 0.25], ["Ni", "2a", 0, 0, 0], ["Ni", "2d", 0.5, 0, 0], ["Ni", "4g", 0.2415, 0.4962, 0.9915], ["O", "4g", 0.1161, 0.3222, 0.0987], ["O", "4g", 0.1967, 0.1741, 0.9033], ["O", "4g", 0.3019, 0.1838, 0.586], ["O", "4g", 0.3861, 0.3276, 0.3969]], "relaxed_in": "r²SCAN+U (U = 2.4 eV on Ni)", "starting_structure": "a calculated one from the Materials Project"}, "values": {"curie_temperature_K": null, "mean_field_temperature_K": null, "curie_weiss_temperature_K": 7.8, "model_keeps_the_order": false, "magnon_bandwidth_meV": null, "mean_spins_with_what_they_induce_μB": {"Ni2": 1.0, "Ni1": 1.0, "Ni3": 1.0}, "chief_couplings": [{"pair": "Ni1–Ni3", "distance_Å": 2.85, "neighbours": 2, "spins": "opposed", "J_meV": -0.73}, {"pair": "Ni1–Ni3", "distance_Å": 2.88, "neighbours": 2, "spins": "opposed", "J_meV": 0.23}, {"pair": "Ni1–Ni3", "distance_Å": 5.05, "neighbours": 2, "spins": "opposed", "J_meV": 0.04}, {"pair": "Ni1–Ni3", "distance_Å": 5.95, "neighbours": 2, "spins": "opposed", "J_meV": 0.05}, {"pair": "Ni1–Ni3", "distance_Å": 6.32, "neighbours": 2, "spins": "opposed", "J_meV": 0.07}, {"pair": "Ni2–Ni3", "distance_Å": 2.86, "neighbours": 2, "spins": "parallel", "J_meV": 0.35}, {"pair": "Ni2–Ni3", "distance_Å": 2.89, "neighbours": 2, "spins": "parallel", "J_meV": 1.77}, {"pair": "Ni2–Ni3", "distance_Å": 6.11, "neighbours": 2, "spins": "parallel", "J_meV": 0.08}, {"pair": "Ni3–Ni3", "distance_Å": 2.91, "neighbours": 1, "spins": "parallel", "J_meV": -1.14}, {"pair": "Ni3–Ni3", "distance_Å": 2.94, "neighbours": 1, "spins": "parallel", "J_meV": -1.49}, {"pair": "Ni3–Ni3", "distance_Å": 4.94, "neighbours": 2, "spins": "parallel", "J_meV": 0.12}, {"pair": "Ni3–Ni3", "distance_Å": 5.61, "neighbours": 1, "spins": "parallel", "J_meV": 0.22}, {"pair": "Ni3–Ni3", "distance_Å": 5.7, "neighbours": 1, "spins": "parallel", "J_meV": 1.36}, {"pair": "Ni3–Ni3", "distance_Å": 5.72, "neighbours": 1, "spins": "parallel", "J_meV": 0.17}, {"pair": "Ni3–Ni3", "distance_Å": 6.36, "neighbours": 2, "spins": "parallel", "J_meV": 0.03}, {"pair": "Ni2–Ni1", "distance_Å": 2.92, "neighbours": 2, "spins": "opposed", "J_meV": -0.89}, {"pair": "Ni2–Ni1", "distance_Å": 5.43, "neighbours": 2, "spins": "opposed", "J_meV": 0.25}, {"pair": "Ni2–Ni1", "distance_Å": 5.74, "neighbours": 2, "spins": "opposed", "J_meV": -0.65}, {"pair": "Ni1–Ni1", "distance_Å": 4.94, "neighbours": 2, "spins": "parallel", "J_meV": -0.2}, {"pair": "Ni1–Ni1", "distance_Å": 5.84, "neighbours": 2, "spins": "parallel", "J_meV": 1.33}, {"pair": "Ni1–Ni1", "distance_Å": 6.36, "neighbours": 2, "spins": "parallel", "J_meV": 0.14}, {"pair": "Ni2–Ni2", "distance_Å": 5.84, "neighbours": 2, "spins": "parallel", "J_meV": 1.86}, {"pair": "Ni2–Ni2", "distance_Å": 5.96, "neighbours": 2, "spins": "parallel", "J_meV": 0.1}, {"pair": "Ni2–Ni2", "distance_Å": 6.36, "neighbours": 2, "spins": "parallel", "J_meV": 0.24}]}, "ground_state": {"method": "r²SCAN+U", "program": "dft", "energy_above_hull_meV_per_atom": 7, "magnetic_order": "ferrimagnetic", "kind_of_order_is_decided_in_this_method": false}, "notes_on_the_results": {"notes": ["They are fitted to E = −Σ J e·e over pairs of unit vectors, so a positive J favours parallel spins. There are 44 couplings, out to 7.5 Å, which take in those of longer bonds. Of the couplings, 20 are too small to tell from none, and taken as none. The fit has no separate term for 4 bonds within that reach. The fit misses the energies by 0.06 meV per spin, where those energies span 5.5 meV per spin. One of the orders lies 0.57 meV per spin below the calculated order.", "All of one atom's couplings add up to: Ni2 +11.4, Ni1 +5.80, Ni3 +1.96 meV. In such a sum each counts as positive where it favours this order. In the model, parallel spins lie 1.6 meV per spin above this order, with the structure held.", "Cooled in UppASD, the model ends in a spiral or canted state, 0.55 meV per spin below this order. That gain is 17.2% of the cooled state's energy. In that state the Ni3–Ni3 pairs at 2.91 Å that are parallel in this order have a mean cosine of −0.81, and the Ni3–Ni3 pairs at 2.94 Å that are parallel in this order have a mean cosine of −0.81.", "In a classical Monte Carlo (UppASD) the cooled state orders at 13 K, against 28 K in mean field. Since that state isn't the collinear order that was calculated, neither of its temperatures is given as a value. In one direction its order has next to no stiffness, since its layers or chains are hardly coupled or since couplings cancel, and a lone layer or chain of such spins never quite orders. So the Monte Carlo's figure is only an estimate: the temperature at which the order spreads across the finite sample that was simulated, or across one of its layers. Whether and where the real crystal orders would depend on its anisotropy and on quantum fluctuations, which are left out. In a ferrimagnet the Curie–Weiss temperature describes only the susceptibility far above the transition, and says little about the transition itself.", "The remaining notes are on the crystal's structure and ground state.", "The crystal's relaxation began in space group Pmmn with 28 atoms in the primitive cell, and didn't keep that symmetry.", "The magnetic order is undecided, since the lowest states are too close to rank with confidence.", "The gap depends on the order: in r²SCAN+U and on the same k-points, another state, with a net moment of 1.5 μB per formula unit, has a gap that is 0.25 eV narrower.", "Against the structure on which the magnetic orders were first compared, the lowest one's relaxation strains the crystal by up to 4.4% and shifts atoms by up to 0.27 Å."]}, "run_times": {"this_property": ["r²SCAN+U single point, 82 runs (spin-polarised): from 21 s (28 atoms, 60 k-points) to 1.9 min (56 atoms, 32 k-points) on 16 vCPUs, summing to 78 min.", "UppASD, classical Heisenberg Monte Carlo temperature scan with the model's ground state (8 spins and 74 couplings per cell, supercells of some thousands of spins): 56 s on 16 vCPUs (Intel Xeon).", "Together these used 21 vCPU-hours."]}}